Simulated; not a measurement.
{"formula": "Ti4IrN2", "space_group": "Cmcm", "property": "optical response and colour of a metal", "method": {"name": "r²SCAN", "program": "dft", "known_error": "In our tests on 21 metals, its reflectance near 633 nm missed the measured one by 4 percentage points in the median, but by 19 to 28 in copper, TiN and AuAl₂, and in an earlier test by 38 in VN."}, "notes": ["The spectrum is that of independent particles, without local fields or spin–orbit coupling. The free electrons' damping isn't calculated, but taken as 0.1 eV. The transitions between bands are smeared by 0.1 eV, and their lifetimes, which would smooth peaks and dips, are left out.", "A reflectance is a flat surface's at normal incidence, and the colour is that of its mirror reflection in daylight. They and ε are means over polarisations. The film is free-standing and has that mean ε, and the sunlight is AM1.5G. The sphere is far smaller than the wavelength, and a value for a range is a mean over photon energy.", "The lowest plasmon is taken as the first energy at which ε₁ rises through zero with an ε₂ under 2, or under 5 if that zero is sharp. The strongest peak of energy loss can lie far higher. Over 8 eV ε₁ often grazes zero, so the plasmon can be many eV wide, and another zero could have counted. Its energy hasn't been tested against measurement."], "values": {"unscreened_plasma_energy_of_free_electrons_eV": 3.29, "least_unscreened_plasma_energy_over_polarisations_eV": 2.33, "polarisation_of_plasmon_and_onset": "along a", "lowest_plasmon_eV": 11.78, "interband_onset_eV": null, "reflectance_percent": {"450 nm": 49, "550 nm": 53, "633 nm": 58, "650 nm": 58}, "permittivity_at_633_nm": {"ε1": 0.42, "ε2": 27}, "interband_ε2": {"0.5 eV": 57, "0.75 eV": 46, "1 eV": 26, "1.25 eV": 28, "1.5 eV": 27, "2 eV": 26, "3 eV": 15, "5 eV": 10}, "colour_CIELAB": {"L*": 79, "a*": 1, "b*": 5, "C*": 5}, "sunlight_absorbed_by_an_opaque_piece_percent": 44, "daylight_through_a_10_nm_film_percent": 21, "width_of_hyperbolic_range_eV": 0.0, "absorption_of_a_small_sphere_in_water_um2_per_um3": {"400 to 700 nm": 14, "700 to 1350 nm": 4.6}, "mean_interband_ε2_from_800_to_2500_nm": 35}, "structure": {"cell": {"a": 3.019, "b": 10.429, "c": 10.988}, "sites": [["Ti", "4a", 0, 0, 0], ["Ti", "4c", 0, 0.4151, 0.25], ["Ti", "8f", 0, 0.2638, 0.6048], ["Ir", "4c", 0, 0.1065, 0.25], ["N", "8f", 0, 0.3662, 0.0585]], "relaxed_in": "r²SCAN", "starting_structure": "a calculated one from the Alexandria database"}, "ground_state": {"method": "r²SCAN", "program": "dft", "energy_above_hull_meV_per_atom": 43, "magnetic_order": "none"}, "notes_on_the_results": {"notes": ["The free electrons' plasma energy is 3.29 eV (3.9 along a, 3.5 along b and 2.3 along c). The plasmon is given for light polarised along a, where the crystal conducts best. That polarisation's ε₁ first rises through zero at 1.28 eV, but with an ε₂ of 22 that is too damped to count as a plasmon. The lowest zero that is sharp, or has little loss, is the plasmon at 11.78 eV.", "For light polarised along a, the ε₂ of the transitions between bands is already over 1 at 0.3 eV, the lowest energy that is looked at, so no onset is given. A clear window, in which it stays under 1 just above the plasmon, is looked for only where the plasmon lies under 5 eV.", "At 633 nm, depending on the polarisation, it reflects 63% along a, 54% along b and 57% along c, a contrast of 9 points.", "The absorption of a small sphere of it in water has no strong, clear peak between 0.5 and 5 eV, but rises to 48 μm² per μm³ by 5 eV. The sphere's plasmon needs ε₁ near −3.5 and a small ε₂.", "From 1.96 eV to 4.47 eV, ε₁ is negative for one polarisation and positive for another, and that is the widest of several such stretches. But to count as hyperbolic it has to be larger in size than ε₂ in both, and no such range is 0.05 eV wide. Within that stretch it comes nearest at 4.30 eV, where ε is −1.8 + 9.5i along a, 0.37 + 12i along b and 2.3 + 12i along c."]}, "run_times": {"this_property": ["r²SCAN single point with independent-particle optics (14 atoms, 384 k-points, 192-point k-mesh for the optics, 183 bands, k·p interpolation between the k-points): 3.8 min on 4 vCPUs (AMD EPYC)."]}}